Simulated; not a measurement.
{"formula": "Mn2BrCl3", "space_group": "C2/m", "property": "band gap", "method": {"name": "HSE06, without phonons or spin–orbit coupling", "program": "dft"}, "notes": ["Whether the gap is direct is judged in the zone of the magnetic cell, which is twice as large as the crystal's primitive cell and folds its bands.", "Excitations within a partly filled d shell can absorb light far below this gap.", "The remaining notes are on the crystal's structure and ground state.", "r²SCAN+U+rVV10 can choose the wrong magnetic order, or give one to a crystal that really has none."], "structure": {"cell": {"a": 15.952, "b": 3.74, "c": 12.92, "beta": 131.52}, "sites": [["Mn", "4i", 0.2519, 0, 0.1257], ["Mn", "4i", 0.2455, 0, 0.6202], ["Br", "4i", 0.1223, 0, 0.1881], ["Cl", "4i", 0.1329, 0, 0.696], ["Cl", "4i", 0.3669, 0, 0.5535], ["Cl", "4i", 0.3646, 0, 0.0532]], "relaxed_in": "r²SCAN+U+rVV10 (U = 1.7 eV on Mn)", "starting_structure": "a calculated one from the Alexandria database"}, "values": {"band_gap_eV": 4.28, "gap_type": "direct", "least_direct_gap_eV": 4.28, "sizes_of_the_largest_moments_within_atomic_spheres_μB": {"Mn": 4.5}}, "ground_state": {"method": "r²SCAN+U+rVV10", "program": "dft", "energy_above_hull_meV_per_atom": 4, "band_gap_eV": 3.61, "magnetic_order": "antiferromagnetic"}, "notes_on_the_results": {"on_the_method": {"known_error": "We have no test on such salts of divalent manganese, and in our tests on ten ionic halides without moments, to which it gave 4 to 6 eV, HSE06 was 1.1 to 2.6 eV narrower than the measured band gap."}}, "run_times": {"this_property": ["HSE06 single point with band energies (24 atoms, 15 k-points, bands at 10 k-points, spin-polarised): 1.7 min on 16 vCPUs (Intel Xeon)."]}}